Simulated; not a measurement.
{"formula": "TiNb3O6", "space_group": "R-3", "property": "point defect", "of": {"defect": "N on O's site", "site": ["O", "18f", 0.0273, 0.2068, 0.6731]}, "method": {"name": "r²SCAN supercell at one k-point, searched from several starting structures in PBEsol, corrected for its size, and set against HSE06's band edges", "program": "VASP 6.6.1, with our DFT code for the band edges and the permittivity, and pydefect 0.10.1 for the correction", "known_error": "Twenty-four acceptors' levels were 0.26 eV from measured ones on average, and mostly too deep; formation energies were 0.5 eV off for Schottky and Frenkel pairs, nearly all in halides, and a like calculation of neutral oxygen vacancies was 0.8 eV off."}, "notes": ["N₂ and O₂ are taken as no richer than at 1000 K and 1 bar, and all else is at 0 K.", "Only the nearest neighbours are listed, so longer bonds may be left out."], "caution": "Some of these results are doubtful; see the notes after them.", "structure": {"cell": {"a": 7.924, "c": 14.418}, "sites": [["Ti", "6c", 0, 0, 0.2264], ["Nb", "18f", 0.0215, 0.2172, 0.4222], ["O", "18f", 0.0273, 0.2068, 0.6731], ["O", "18f", 0.0759, 0.237, 0.1664]], "relaxed_in": "r²SCAN", "starting_structure": "a calculated one from the Materials Project"}, "values": {"host_band_gap_eV": 1.36, "stable_charges": [0, -1], "transition_levels": [{"charges": "0/-1", "above_valence_band_eV": 0.11, "below_conduction_band_eV": 1.25}], "formation_energy_with_fermi_level_at_valence_band_top_eV": {"0": 1.44, "-1": 1.55}, "formation_energy_with_fermi_level_in_mid_gap_eV": 0.87, "growth_for_these_energies": {"favours_the_defect": "most", "chemical_potentials_from_elements_at_0_K_eV": {"N": -1.52, "O": -3.62}, "in_equilibrium_with": ["solid NbN from the Materials Project", "solid NbO₂ from the Materials Project", "solid Ti₁₅NbO₃₂ from the Materials Project"]}, "unpaired_electrons": {"0": 1, "-1": 0}}, "ground_state": {"method": "r²SCAN", "program": "our DFT code", "energy_above_hull_meV_per_atom": 0, "magnetic_order": "none"}, "notes_on_the_results": {"notes": ["Charges from +1 to −1 were calculated, in a supercell of 80 atoms whose images lie 10.3 Å apart. There, at one mean-value k-point, away from Γ, VASP relaxed seven defect structures with PBEsol, and then, with r²SCAN, the best at each charge that the defect held. A relaxation stops, often at its first step in the second functional, once it is predicted to gain under 4 meV more in the first or 8 meV in the second, and that gain is counted. One that runs out of steps may have up to 50 meV left. The size correction (after Kumagai and Oba) uses a static permittivity of 17 to 25 by axis. Of two sites it is on the one that is lowest at a charge of −1, by 0.24 eV in PBEsol. Its other charges were started only there, and on another site its levels may differ.", "Aligned by the mean electrostatic potential, HSE06's valence-band top lies 0.27 eV below r²SCAN's, and its conduction-band bottom 0.38 eV above r²SCAN's, whose gap is 0.71 eV with the supercell's settings. Unless it is said below, a deep level stays put while those edges move, so its depth changes by that edge's shift.", "At a charge of 0 the hole has a wide orbital made of the band's own states, so that hole's energy is counted from the valence-band top, and moves with it from r²SCAN to HSE06.", "At a charge of −1, it has 1 Ti at 2.00 Å and 3 Nb at 2.04 to 2.17 Å, where O had 3 Nb at 2.07 to 2.21 Å and 1 Ti at 2.12 Å. At a charge of 0, with one unpaired electron and 65% of the atoms' spin on six Nb, it has 1 Ti at 2.02 Å and 3 Nb at 2.03 to 2.14 Å, where O had 3 Nb at 2.07 to 2.21 Å and 1 Ti at 2.12 Å.", "With the Fermi level at the valence-band top, the formation energy is 1.50 eV at a charge of +1. By these runs that charge is never stable, and in a larger cell the defect may not keep it.", "The remaining notes are on the crystal's structure and ground state.", "At its size, the gap in r²SCAN is typically 20 to 40% too narrow, by our tests, and can be under half the real one."]}, "run_times": {"this_property": ["Our DFT code, r²SCAN single point (20 atoms, 50 k-points): 8 s on 4 vCPUs (AMD EPYC).", "Our DFT code, HSE06 single point (20 atoms, 4×4×4 k-mesh): 51 s on 16 vCPUs (AMD EPYC).", "Our DFT code, r²SCAN single point with band energies (20 atoms, 80 k-points, bands at 4 k-points): 9 s on 4 vCPUs (AMD EPYC).", "Our DFT code, r²SCAN DFPT Γ-point phonons, permittivity and Born charges with their ground state (20 atoms, 80 k-points, 80-point k-mesh for the density and further k-points of its own for the field's response): 44 s on 16 vCPUs (AMD EPYC).", "pydefect, finite-size charge corrections, 7 runs: 2 to 3 s each on 4 vCPUs, summing to 17 s.", "Its runs, timed or not, include those on the perfect crystal, and any on an element, but not those behind its hull of competing phases."]}}